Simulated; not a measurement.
{"formula": "EuRu2P2", "space_group": "I4/mmm", "property": "optical response and colour of a metal", "method": {"name": "r²SCAN", "program": "dft", "known_error": "In our tests on 21 metals, its reflectance near 633 nm missed the measured one by 4 percentage points in the median, but by 19 to 28 in copper, TiN and AuAl₂, and in an earlier test by 38 in VN."}, "notes": ["The spectrum is that of independent particles, without local fields or spin–orbit coupling. The free electrons' damping isn't calculated, but taken as 0.1 eV. The transitions between bands are smeared by 0.1 eV, and their lifetimes, which would smooth peaks and dips, are left out.", "A reflectance is a flat surface's at normal incidence, and the colour is that of its mirror reflection in daylight. They and ε are means over polarisations. The film is free-standing and has that mean ε, and the sunlight is AM1.5G. The sphere is far smaller than the wavelength, and a value for a range is a mean over photon energy. The dip is the lowest clear local minimum from 390 to 750 nm, and its place is only rough.", "These are the figures of the magnetic order that is given, and can change much with that order. The plasma energy and colour can be far off if the moments are false. r²SCAN misplaces the f levels of Eu, so the transitions from or to them are unreliable.", "The lowest plasmon is taken as the first energy at which ε₁ rises through zero with an ε₂ under 2, or under 5 if that zero is sharp. The strongest peak of energy loss can lie far higher. Over 8 eV ε₁ often grazes zero, so the plasmon can be many eV wide, and another zero could have counted. Its energy hasn't been tested against measurement.", "The remaining notes are on the crystal's structure and ground state.", "r²SCAN puts Eu's filled 4f levels too high, which narrows the gap of a compound of divalent Eu or closes it, and its volume can be 5% too small.", "r²SCAN can choose the wrong magnetic order in a metal."], "structure": {"cell": {"a": 4.024, "c": 10.776}, "sites": [["Eu", "2a", 0, 0, 0], ["Ru", "4d", 0, 0.5, 0.25], ["P", "4e", 0, 0, 0.3556]], "relaxed_in": "r²SCAN", "starting_structure": "a calculated one from the Materials Project"}, "values": {"unscreened_plasma_energy_of_free_electrons_eV": 3.65, "least_unscreened_plasma_energy_over_polarisations_eV": 3.57, "polarisation_of_plasmon_and_onset": "none, as they are those of the mean ε", "lowest_plasmon_eV": 18.6, "interband_onset_eV": null, "reflectance_percent": {"450 nm": 44, "550 nm": 41, "633 nm": 44, "650 nm": 44}, "permittivity_at_633_nm": {"ε1": 4.0, "ε2": 14}, "dip_in_reflectance": {"wavelength_nm": 520, "reflectance_percent": 41}, "interband_ε2": {"0.5 eV": 32, "0.75 eV": 29, "1 eV": 17, "1.25 eV": 13, "1.5 eV": 18, "2 eV": 13, "3 eV": 13, "5 eV": 9.3}, "colour_CIELAB": {"L*": 71, "a*": 3, "b*": -2, "C*": 3}, "sunlight_absorbed_by_an_opaque_piece_percent": 51, "daylight_through_a_10_nm_film_percent": 33, "width_of_hyperbolic_range_eV": 0.0, "absorption_of_a_small_sphere_in_water_um2_per_um3": {"400 to 700 nm": 17, "700 to 1350 nm": 7.1}, "mean_interband_ε2_from_800_to_2500_nm": 21}, "ground_state": {"method": "r²SCAN", "program": "dft", "energy_above_hull_meV_per_atom": 0, "magnetic_order": "ferromagnetic"}, "notes_on_the_results": {"notes": ["The free electrons' plasma energy is 3.65 eV (3.6 across c and 3.8 along c). The mean ε₁ first rises through zero at 1.14 eV, but with an ε₂ of 14 that is too damped to count as a plasmon. The lowest zero that is sharp, or has little loss, is the plasmon at 18.60 eV.", "Up to 8 eV, the mean ε₂ of the transitions between bands has local peaks of 19 at 1.6 eV and 10 at 5.2 eV. It is already over 1 at 0.3 eV, the lowest energy that is looked at, so no onset is given. A clear window, in which it stays under 1 just above the plasmon, is looked for only where the plasmon lies under 5 eV.", "At 633 nm, depending on the polarisation, it reflects 45% across c and 42% along c, a contrast of 3 points.", "Between 0.5 and 5 eV, a small sphere of it in water absorbs with its most prominent peak at 3.76 eV, where its cross-section for each volume is 35 μm² per μm³ and ε is −0.46 + 8.4i for the polarisation that absorbs most. The sphere's plasmon needs ε₁ near −3.5 and a small ε₂.", "From 5.21 eV to 6.09 eV, ε₁ is negative for one polarisation and positive for another, and that is the widest of several such stretches. But to count as hyperbolic it has to be larger in size than ε₂ in both, and no such range is 0.05 eV wide. Within that stretch it comes nearest at 5.40 eV, where ε is −1.1 + 8.8i across c and 6.0 + 7.5i along c."]}, "run_times": {"this_property": ["r²SCAN single point with independent-particle optics (5 atoms, 972 k-points, 49 empty bands, spin-polarised): 11 min on 4 vCPUs (AMD EPYC)."]}}